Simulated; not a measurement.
{"reaction": "[Co(H₂O)₆]²⁺ + H₃SiO₄⁻ ⇌ [Co(H₃SiO₄)(H₂O)₅]⁺ + H₂O", "what": "Binding of H₃SiO₄⁻, to give Co(II) with 1 × silicate, at a net charge of +1", "ligand": {"name": "silicate", "as_a_neutral_molecule": "H₄SiO₄", "SMILES_without_its_movable_protons,_and_with_its_donors_numbered": "[O-:1][Si]([O-:2])([O-:3])[O-:4]"}, "about": "An equilibrium in water at 25 °C and infinite dilution, of the sort that decides what wet etches, cleans and polishes dissolve and keep in solution. A complex here has one central atom, and is given in its lowest form found, with whatever number of bound waters that has. Ions and ligands are crossed to fill series, so many of these species would really precipitate, polymerise or react further, or form too slowly to be seen, and none of that is considered.", "series": ["Binding of H₃SiO₄⁻, to give M(II) with 1 × silicate, at a net charge of +1", "Binding of L, with a charge of −1, to give Co(II) with 1 × L, at a net charge of +1", "Binding of H₃SiO₄⁻, to give Co(II) with n × silicate, at a net charge of +2 − n"], "method": {"solvent": "There are two models of the water, both inside a continuum. The fuller one gives each solute 12 explicit outer waters, beyond any that are bound to its centre. The other has no outer waters. The continuum has no hydrogen bonds, and hydrates small or highly charged ions too weakly, so without outer waters a reaction that neutralises charge is often too favourable by many powers of ten.", "structures": "The learned potential OrbMol-v2, with a cheap continuum and corrections from DFT, searched the number of bound waters, the donors, the protons' places, the shape and the conformation. The lowest forms were then relaxed in B3LYP-D4 by PySCF, in C-PCM water with SMD's radii, with def2-SVP on H to F, def2-TZVP on heavier atoms (less the main groups' f functions), and diffuse functions on N, chalcogens and halogens. They were ranked by their free energy in ωB97M-V, the main method, less 8 kJ/mol for each bound water, which is our estimate of its gain from outer waters. The lowest was given outer waters, as were any close second and any likely form with one or two more bound waters, which may last only among outer ones. The lowest of those was then taken, by that method and the potential's vibrations, or by DFT's own where those were in doubt. It's used in every method. The model with no outer waters uses the form from which that cluster was begun, which needn't be its own lowest. Except under its clusters, a species is described below as it is with no outer waters.", "outer_waters": "The learned potential searched about 250 arrangements of the outer waters on that form, and B3LYP-D4 relaxed the whole of the likeliest cluster in which the solute keeps its protons and ligands. Its vibrations are from one-sided differences of DFT's forces, less the potential's estimate of their anharmonic error. A solute X has the chemical potential of X(H₂O)₁₂, less that of (H₂O)₁₂ at a twelfth of the liquid's concentration. One minimum so stands for the liquid's many arrangements. Bound waters may come off as it relaxes, which leaves more than 12 outer ones, and those further ones are subtracted at water's own chemical potential. The solute's conformation isn't searched again among the waters, so it may keep an inner hydrogen bond that they would really open. A free ligand, or an ion with only water's ligands, usually has the mean of two or three independent searches. Any CCSD(T) value with outer waters is ωB97M-V's, plus what CCSD(T) changes in the reaction without them, in which each proton is for this counted as H₃O⁺ less H₂O. There is none if a species has another form among the waters.", "free_energies": "All methods share the terms for nuclear motion: a rigid rotor with B3LYP-D4's unscaled harmonic vibrations, from differences of its forces, with Grimme's free-rotor entropy for modes under about 100 cm⁻¹. Small imaginary wavenumbers, which waters' nearly free turns often give, count as real. The terms include the spin's multiplicity and the symmetry number, which for a complex and its clusters is that of its donors on the nearest ideal polyhedron, halved if it's chiral and its ligand isn't. A linear complex has the whole molecule's, if that is larger. Other forms, conformers and orbital degeneracy aren't counted. Solutes are at 1 mol/L, and water is the pure liquid.", "energies": "Final energies are single points by PySCF, in the def2-TZVPD basis with density fitting, in SMD's continuum of water at 25 °C, with SMD18's radii for Br and I and at least 2 Å for each metal. Elements past Kr have def2's scalar-relativistic core potentials, and there is no other relativity, no spin–orbit coupling and no counterpoise correction. The second continuum is C-PCM, with 1.2 times the van der Waals radii (1.32 Å for H, and at least 2.4 Å for metals) and no surface tensions. The values in a vacuum are on the same structures. There most ions with two or more negative charges don't bind their last electrons, which only the basis holds in. Open shells are unrestricted. Several fillings of the centre's open shell were tried where its levels lie close.", "water": "With outer waters, a water molecule's chemical potential is the step from (H₂O)₁₂ to (H₂O)₁₃, by the means of about 16 searches of each. Without them, it's that of one molecule in the continuum, at 55.34 mol/L.", "properties": "Charges, spins and Wiberg's bond orders are of ωB97M-V's orbitals in SMD, in intrinsic atomic orbitals that are built on the free atoms' Hartree–Fock orbitals. The frontier levels are that calculation's too, where the lowest empty one is often a diffuse state, and the dipole is about the centre of mass.", "tests": "Of 464 species that were searched again with twice the starts, 13 came out over 14 kJ/mol lower with outer waters, which is 2.5 powers of ten in a constant, and 13 as much higher. The largest fall was 25 kJ/mol. Of 925 searches of outer waters on ions that had several, 1 ended over 25 kJ/mol above their middle one, or the lower of two. Such a stray is left out, but wouldn't be noticed in a complex with a ligand, which nearly always has only one. In 189 reactions with no outer waters, ωB97M-V/def2-QZVPPD was 2.9 kJ/mol from the main method on average (4.2% of their free energies' mean size). In 189 reactions with no outer waters, ωB97M-V by Psi4 was 0.9 kJ/mol from the main method on average (1.3% of their free energies' mean size).", "runs": "The runs below include those on rival forms, whose warnings needn't apply to the forms that are used."}, "results": [{"model": "with 12 outer waters", "equation": "[Co(H₂O)₆]²⁺ + H₃SiO₄⁻ ⇌ [Co(H₃SiO₄)(H₂O)₅]⁺ + H₂O", "known_error": "Against 553 binding constants that were measured, or follow from measured constants, ωB97M-V's values with 12 outer waters were 2.5 powers of ten off on average (50% of their mean size), with a mean error of +1.8. The other methods' average misses were: PBE0-D3(BJ) 3.3, r²SCAN-D4 2.9, CCSD(T) 2.5 (on 131). Between like-charged cases that differ only in the ion or the ligand, the 2741 changes were off by 67% of their measured mean size, and 92% of the 1754 of a power of ten or more had the right sign. Within one oxidation state, the 2708 changes were off by 67% of their measured mean size, and 92% of the 1736 of a power of ten or more had the right sign. The check of ωB97M-V, whose marks were 2 powers of ten, 50% and 85%, was missed. For the 270 with a ligand that we class, like this one, as binding by one donor, the mean error was +0.3, with a standard deviation of 1.9. For the 137 with this case's charges, the mean error was +1.3, with a standard deviation of 2.0. For the 52 with this ion, the mean error was +2.8, with a standard deviation of 2.4. For the 5 with this ligand, the mean error was −0.6, with a standard deviation of 1.7.", "scatter": "Independent searches of one solute's outer waters scatter by about 6 kJ/mol, which here is a standard deviation of about 1.3 in the value.", "log₁₀ K of binding": {"ωB97M-V": 3.5, "PBE0-D3(BJ)": 3.5, "r²SCAN-D4": 3.2}, "agreement": "The 3 methods agree in sign, and span 0.3, or 9% of ωB97M-V's value. They share the structures and the model of the water, whose errors aren't in that spread."}, {"model": "with no outer waters", "equation": "[Co(H₂O)₆]²⁺ + H₃SiO₄⁻ ⇌ [Co(H₃SiO₄)(H₂O)₅]⁺ + H₂O", "known_error": "Against 553 binding constants that were measured, or follow from measured constants, ωB97M-V's values with no outer waters were 9.3 powers of ten off on average (185% of their mean size), with a mean error of +9.3. The other methods' average misses were: PBE0-D3(BJ) 10.0, r²SCAN-D4 10.1, LC-ωPBE-D3(BJ) 10.4, CCSD(T) 9.1 (on 188). Between like-charged cases that differ only in the ion or the ligand, the 2741 changes were off by 121% of their measured mean size, and 93% of the 1754 of a power of ten or more had the right sign. Within one oxidation state, the 2708 changes were off by 120% of their measured mean size, and 93% of the 1736 of a power of ten or more had the right sign. The check of ωB97M-V, whose marks were 2 powers of ten, 50% and 85%, was missed. For the 270 with a ligand that we class, like this one, as binding by one donor, the mean error was +6.9, with a standard deviation of 5.1. For the 137 with this case's charges, the mean error was +7.7, with a standard deviation of 4.2. For the 52 with this ion, the mean error was +7.8, with a standard deviation of 5.1. For the 5 with this ligand, the mean error was +8.7, with a standard deviation of 4.0.", "log₁₀ K of binding": {"ωB97M-V": 9.4, "PBE0-D3(BJ)": 9.9, "r²SCAN-D4": 10.5, "LC-ωPBE-D3(BJ)": 9.6}, "agreement": "The 4 methods agree in sign, and span 1.1, or 12% of ωB97M-V's value. They share the structures and the model of the water, whose errors aren't in that spread.", "in_another_continuum": {"ωB97M-V in C-PCM": 15.5}}], "free_energy's_parts_kJ_per_mol": {"ωB97M-V energy in a vacuum": -955.0, "ωB97M-V SMD solvation": 876.4, "B3LYP-D4 nuclear motion, with spin and symmetry": 25.0, "total with no outer waters": -53.6, "ωB97M-V change to the model with outer waters": 33.4, "total with 12 outer waters": -20.1}, "species": [{"species": "[Co(H₂O)₆]²⁺", "spin": "quartet", "spins_tried": ["quartet"], "ωB97M-V_⟨S²⟩": 3.754, "coordination_number": 6, "shape": "octahedral", "bonds_to_the_centre": [{"donor": "H₂O", "B3LYP-D4_lengths_Å": [2.112, 2.113, 2.113, 2.126, 2.126, 2.126], "ωB97M-V_bond_orders": [0.16, 0.16, 0.16, 0.16, 0.16, 0.16]}], "ωB97M-V_charges_e": {"Co": 1.44, "H₂O, on average": 0.09}, "ωB97M-V_spin_on_the_centre": 2.8, "most_positive_proton": {"on": "O", "ωB97M-V_charge_e": 0.436, "B3LYP-D4_bond_length_Å": 0.971}, "ωB97M-V_levels_eV": {"highest filled": -10.672, "lowest empty": 0.311}, "ωB97M-V_dipole_D": 8.37, "ωB97M-V_SMD_solvation_energy_kJ_per_mol": -928.8, "B3LYP-D4_zero_point_energy_kJ_per_mol": 384.8, "B3LYP-D4_symmetric_stretch_of_the_bonds_to_the_centre_cm⁻¹": 346, "symmetry_number": 24, "searched": {"relaxations by the learned potential": 396, "constitutions ranked by DFT": 13, "forms that DFT began to relax": 12}, "other_forms": [{"form": "[Co(H₂O)₅]²⁺", "spin": "quartet", "shape": "trigonal bipyramidal", "donors": {"H₂O": 5}, "free_energy_above_it_with_no_outer_waters_kJ_per_mol": {"ωB97M-V": 27.5, "PBE0-D3(BJ)": 23.6, "r²SCAN-D4": 29.8, "LC-ωPBE-D3(BJ)": 21.7}}], "its_clusters_with_outer_waters": [{"hydrogen_bonds_given_to_the_outer_waters": 12, "hydrogen_bonds_taken_from_them": 6, "ωB97M-V_charge_on_them_e": 0.52, "B3LYP-D4_bonds_to_the_centre_Å": {"H₂O": [2.138, 2.142, 2.143, 2.153, 2.156, 2.156]}, "ωB97M-V_chemical_potential_less_that_with_no_outer_waters_kJ_per_mol": -12.3}, {"hydrogen_bonds_given_to_the_outer_waters": 12, "hydrogen_bonds_taken_from_them": 3, "ωB97M-V_charge_on_them_e": 0.63, "B3LYP-D4_bonds_to_the_centre_Å": {"H₂O": [2.072, 2.134, 2.137, 2.148, 2.15, 2.172]}, "ωB97M-V_chemical_potential_less_that_with_no_outer_waters_kJ_per_mol": -23.4}, {"hydrogen_bonds_given_to_the_outer_waters": 12, "hydrogen_bonds_taken_from_them": 4, "ωB97M-V_charge_on_them_e": 0.59, "B3LYP-D4_bonds_to_the_centre_Å": {"H₂O": [2.073, 2.13, 2.151, 2.156, 2.162, 2.167]}, "ωB97M-V_chemical_potential_less_that_with_no_outer_waters_kJ_per_mol": -14.9}]}, {"species": "H₃SiO₄⁻", "spin": "singlet", "the_ligands'_movable_protons_are_on": {"O": 3}, "most_positive_proton": {"on": "O", "ωB97M-V_charge_e": 0.409, "B3LYP-D4_bond_length_Å": 0.968}, "ωB97M-V_most_negative_donor's_charge_e": -1.24, "ωB97M-V_levels_eV": {"highest filled": -9.673, "lowest empty": 0.75}, "ωB97M-V_dipole_D": 2.56, "ωB97M-V_SMD_solvation_energy_kJ_per_mol": -328.1, "B3LYP-D4_zero_point_energy_kJ_per_mol": 118.1, "symmetry_number": 3, "searched": {"relaxations by the learned potential": 176, "constitutions ranked by DFT": 1, "forms that DFT began to relax": 5}, "its_clusters_with_outer_waters": [{"hydrogen_bonds_given_to_the_outer_waters": 3, "hydrogen_bonds_taken_from_them": 6, "ωB97M-V_charge_on_them_e": -0.26, "ωB97M-V_chemical_potential_less_that_with_no_outer_waters_kJ_per_mol": -28.3}, {"hydrogen_bonds_given_to_the_outer_waters": 3, "hydrogen_bonds_taken_from_them": 6, "ωB97M-V_charge_on_them_e": -0.26, "ωB97M-V_chemical_potential_less_that_with_no_outer_waters_kJ_per_mol": -24.0}, {"hydrogen_bonds_given_to_the_outer_waters": 3, "hydrogen_bonds_taken_from_them": 6, "ωB97M-V_charge_on_them_e": -0.25, "ωB97M-V_chemical_potential_less_that_with_no_outer_waters_kJ_per_mol": -29.5}]}, {"species": "[Co(H₃SiO₄)(H₂O)₅]⁺", "spin": "quartet", "spins_tried": ["quartet"], "ωB97M-V_⟨S²⟩": 3.754, "coordination_number": 6, "shape": "octahedral", "opposite_each_other": ["H₂O and H₂O", "H₂O and H₂O", "H₂O and O of H₃SiO₄"], "bonds_to_the_centre": [{"donor": "O of H₃SiO₄", "B3LYP-D4_lengths_Å": [2.004], "ωB97M-V_bond_orders": [0.25]}, {"donor": "H₂O", "B3LYP-D4_lengths_Å": [2.142, 2.159, 2.16, 2.166, 2.166], "ωB97M-V_bond_orders": [0.15, 0.14, 0.14, 0.15, 0.15]}], "ωB97M-V_charges_e": {"Co": 1.42, "H₃SiO₄": -0.74, "H₂O, on average": 0.06}, "ωB97M-V_spin_on_the_centre": 2.79, "the_ligands'_movable_protons_are_on": {"O": 3}, "most_positive_proton": {"on": "O", "ωB97M-V_charge_e": 0.434, "B3LYP-D4_bond_length_Å": 0.971}, "ωB97M-V_levels_eV": {"highest filled": -9.91, "lowest empty": 0.399}, "ωB97M-V_dipole_D": 11.09, "ωB97M-V_SMD_solvation_energy_kJ_per_mol": -349.7, "B3LYP-D4_zero_point_energy_kJ_per_mol": 448.2, "symmetry_number": 4, "searched": {"relaxations by the learned potential": 880, "constitutions ranked by DFT": 64, "forms that DFT began to relax": 19}, "other_forms": [{"form": "[Co(H₃SiO₄)(H₂O)₄]⁺", "spin": "quartet", "shape": "trigonal bipyramidal", "donors": {"O of H₃SiO₄": 1, "H₂O": 4}, "the_ligands'_movable_protons_are_on": {"O": 3}, "free_energy_above_it_with_no_outer_waters_kJ_per_mol": {"ωB97M-V": 16.1, "PBE0-D3(BJ)": 12.0, "r²SCAN-D4": 18.2, "LC-ωPBE-D3(BJ)": 10.9}}], "B3LYP-D4_harmonic_wavenumbers_cm⁻¹": "38 53 72 85 100 108 118 124 126 131 136 144 158 175 186 208 223 231 260 268 286 295 306 316 321 323 365 378 380 393 397 401 413 455 517 534 538 546 561 742 758 786 802 826 863 893 910 1034 1575 1583 1585 1600 1605 3444 3500 3751 3753 3754 3800 3800 3803 3805 3810 3828 3829 3830", "B3LYP-D4_atoms_Å": "Co 0.000 0.000 0.000; O 0.543 -1.826 -0.621; Si 0.358 -3.158 0.214; O 0.741 -4.548 -0.582; O 1.249 -2.996 1.610; O -1.197 -3.405 0.756; O -0.673 1.953 0.567; O -0.863 0.466 -1.924; O -1.875 -0.678 0.846; O 1.859 0.897 -0.636; O 0.879 -0.300 1.957; H 1.523 -4.546 -1.153; H 1.175 -3.676 2.296; H -1.812 -3.871 0.170; H -0.865 2.073 1.511; H -0.078 2.682 0.330; H -0.316 0.196 -2.679; H -1.059 1.405 -2.071; H -1.868 -1.661 0.879; H -2.649 -0.440 0.312; H 1.824 1.297 -1.520; H 2.593 0.263 -0.673; H 1.109 -1.254 2.049; H 0.264 -0.112 2.684", "its_clusters_with_outer_waters": [{"hydrogen_bonds_given_to_the_outer_waters": 10, "hydrogen_bonds_taken_from_them": 5, "ωB97M-V_charge_on_them_e": 0.38, "B3LYP-D4_bonds_to_the_centre_Å": {"O of H₃SiO₄": [2.032], "H₂O": [2.14, 2.144, 2.153, 2.195, 2.199]}, "ωB97M-V_chemical_potential_less_that_with_no_outer_waters_kJ_per_mol": -19.8}], "the_first_cluster's_B3LYP-D4_atoms_Å": "Co 0.000 0.000 0.000; O 0.366 -1.943 -0.469; Si 0.200 -3.182 0.524; O 0.428 -4.625 -0.234; O 1.279 -3.054 1.754; O -1.312 -3.181 1.241; O -0.408 2.058 0.420; O -0.968 0.245 -1.959; O -1.947 -0.454 0.906; O 1.908 0.500 -0.865; O 0.937 -0.258 1.911; H -0.065 -4.730 -1.081; H 1.103 -3.483 2.634; H -2.049 -3.378 0.597; H -1.001 2.150 1.200; H 0.408 2.595 0.608; H -0.538 -0.355 -2.608; H -0.915 1.175 -2.289; H -1.850 -1.365 1.257; H -2.619 -0.538 0.185; H 1.965 1.332 -1.397; H 2.213 -0.214 -1.446; H 1.265 -1.181 1.973; H 0.360 -0.145 2.714; O 0.109 -2.050 -3.040; H 0.303 -2.066 -2.045; H 0.970 -2.095 -3.482; O -1.124 -4.452 -2.536; H -0.704 -3.644 -2.922; H -1.214 -5.089 -3.260; O -1.630 -2.643 3.903; H -1.643 -2.875 2.943; H -2.486 -2.922 4.260; O -0.636 -0.043 4.109; H -1.287 0.605 3.770; H -1.089 -0.916 4.079; O -0.773 2.924 -2.199; H -0.854 2.854 -1.224; H -1.431 3.593 -2.505; O 1.830 3.549 0.628; H 2.543 3.091 1.098; H 2.043 3.440 -0.327; O -3.086 -3.546 -0.753; H -3.262 -2.620 -1.029; H -2.507 -3.912 -1.459; O 0.697 -4.085 4.177; H 1.276 -3.732 4.869; H -0.156 -3.598 4.276; O 1.921 2.932 -2.073; H 0.964 3.052 -2.300; H 2.433 3.203 -2.849; O -2.180 1.704 2.521; H -3.045 2.128 2.622; H -2.331 0.889 1.985; O -3.399 -0.816 -1.352; H -2.619 -0.379 -1.773; H -4.182 -0.320 -1.634; O -2.555 4.784 -3.160; H -2.622 5.576 -2.602; H -3.465 4.453 -3.221"}], "run_times": ["a search by a learned potential (OrbMol-v2, with a cheap continuum), with single points by B3LYP-D4 in C-PCM water in PySCF, 4 runs (3 to 22 atoms): 18 to 286 s each on 8 vCPUs (AMD EPYC).", "relaxation of the likeliest forms by B3LYP-D4 in C-PCM water, in PySCF, 2 runs (22 atoms): 819 to 1,046 s each on 8 vCPUs (AMD EPYC, Intel Xeon).", "a search by a learned potential (OrbMol-v2, with a cheap continuum), with single points and forces by B3LYP-D4 in C-PCM water in PySCF (22 atoms): 264 s on 8 vCPUs (AMD EPYC).", "relaxation of the likeliest forms by B3LYP-D4 in C-PCM water, in PySCF, 2 runs (3 to 8 atoms): 17 to 177 s each on 4 vCPUs (AMD EPYC).", "vibrations by B3LYP-D4 in C-PCM water, in PySCF, 2 runs (3 to 8 atoms): 5 to 91 s each on 4 vCPUs (AMD EPYC).", "def2-TZVPD single points in PySCF, in four functionals in SMD water, and in ωB97M-V also in C-PCM and a vacuum, 13 runs (3 to 24 atoms): 11 to 1,760 s each on 4 vCPUs (AMD EPYC, Intel Xeon).", "vibrations by B3LYP-D4 in C-PCM water, in PySCF, 4 runs (16 to 24 atoms): 251 to 1,294 s each on 16 vCPUs (AMD EPYC, Intel Xeon).", "a search of outer waters by a learned potential (OrbMol-v2, with a cheap continuum), 7 runs (44 to 60 atoms): 609 to 1,167 s each on 32 vCPUs (AMD EPYC).", "relaxation with outer waters by B3LYP-D4 in C-PCM water, in PySCF, 6 runs (44 to 55 atoms): 348 to 1,806 s each on 16 vCPUs (AMD EPYC, Intel Xeon).", "vibrations with outer waters by B3LYP-D4 in C-PCM water, in PySCF, 17 runs (44 to 60 atoms): 1,371 to 2,598 s each on 32 vCPUs (AMD EPYC, Intel Xeon).", "def2-TZVPD single points in PySCF, in three functionals in SMD water, 6 runs (44 to 55 atoms): 546 to 1,709 s each on 16 vCPUs (AMD EPYC, Intel Xeon).", "a search by a learned potential (OrbMol-v2, with a cheap continuum), with single points by B3LYP-D4 in C-PCM water in PySCF, 2 runs (24 to 27 atoms): 428 to 590 s each on 16 vCPUs (AMD EPYC).", "relaxation of the likeliest forms by B3LYP-D4 in C-PCM water, in PySCF, 3 runs (24 atoms): 244 to 3,028 s each on 16 vCPUs (AMD EPYC, Intel Xeon).", "a search by a learned potential (OrbMol-v2, with a cheap continuum), with single points and forces by B3LYP-D4 in C-PCM water in PySCF, 2 runs (24 to 27 atoms): 756 to 1,038 s each on 16 vCPUs (AMD EPYC).", "relaxation with outer waters by B3LYP-D4 in C-PCM water, in PySCF (60 atoms): 1,592 s on 32 vCPUs (AMD EPYC).", "def2-TZVPD single points in PySCF, in three functionals in SMD water (60 atoms): 1,259 s on 32 vCPUs (AMD EPYC)."]}